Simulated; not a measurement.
{"formula": "V2MoRh3", "space_group": "P4/mmm", "property": "Bader charges", "method": {"name": "r²SCAN, with Bader's analysis of the density", "program": "our DFT code", "known_error": "In our tests on over 100 crystals, our DFT code's and VASP's mean charges of an element differed by 0.01 e in the median, and by about 0.3 e at most, in perchlorates, where our DFT code's match a calculation with all the electrons."}, "notes": ["Sites are numbered by element in the order of the structure's list, and are given only where an element's atoms differ by 0.05 e or more.", "A Bader charge is not an oxidation state: in a salt it's usually smaller, and in an alloy it also counts how the atoms share the space.", "Our own script averages the atoms' charges, and gives any maximum of the density on a bond between two like atoms of a non-metal or metalloid to those atoms.", "Electrons between the atoms, as in an electride, count as an atom's unless the density has a maximum there."], "structure": {"cell": {"a": 2.72, "c": 11.156}, "sites": [["V", "2g", 0, 0, 0.3373], ["Mo", "1a", 0, 0, 0], ["Rh", "1d", 0.5, 0.5, 0.5], ["Rh", "2h", 0.5, 0.5, 0.1765]], "relaxed_in": "r²SCAN", "starting_structure": "a calculated one from the Alexandria database"}, "values": {"mean_charges_e": {"V": 1.03, "Mo": 0.66, "Rh": -0.91}, "charges_of_unlike_sites_e": {"Rh1": -1.01, "Rh2": -0.85}, "mean_basin_volumes_Å3": {"V": 9.8, "Mo": 13.6, "Rh": 16.4}}, "ground_state": {"method": "r²SCAN", "program": "our DFT code", "energy_above_hull_meV_per_atom": 35, "magnetic_order": "none"}, "run_times": {"this_property": ["Our DFT code, r²SCAN single point with Bader charges (6 atoms, 1,296 k-points): 17 s on 4 vCPUs (AMD EPYC)."]}}